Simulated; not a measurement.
{"material": "amorphous Ga₀.₉Hf₀.₁O₁.₅₅ on GaN", "family": "amorphous insulators on GaN and silicon carbide", "design": {"channel": "GaN", "host": "Ga", "guest": "Hf", "share": 0.1, "nitrogen": 0}, "what": "band alignment of amorphous Ga₀.₉Hf₀.₁O₁.₅₅ on GaN(0001)", "method": "The line-up is the mean of 10 stacks in r²SCAN, and the insulator's edges are the median of 6 vibrating cells in dielectric-dependent PBE0. All were quenched with the learned potential PET-MAD. The channel's edges are HSE06's, with spin–orbit coupling. The code is our DFT code, but for the channel's lattice and spin–orbit shift and the permittivity, which are VASP's. The interfaces are abrupt, with no interlayer. A stack has a gap if r²SCAN gives it over 0.3 eV at its one k-point. The others are averaged in, and the barriers are unsound if they are the majority. The optical permittivity is from r²SCAN in VASP.", "check_against_measurements": {"summary": "Barriers for holes were compared with 18 photoemission values from three groups, mostly of simple oxides on GaN. A change of insulator within one group's values was 0.63 eV off, against 1.03 eV for predicting no change, but among the metal oxides alone it was hardly better than predicting no change. Barriers for electrons failed the same check (1.6 eV off, no better than no change), and oxynitrides, the interface's own dipole and the other properties are unchecked.", "properties": {"barrier for holes": {"bar": "missed, with an error in a change of 0.63 eV, where 0.5 was allowed and predicting no change gives 1.03", "least_change_taken_as_resolved": "0.65 eV"}}, "failed": {"barrier for electrons": "an error in a change of 1.63 eV, against a bar of 0.50 and 1.60 for predicting no change"}}, "known_limit": "Against 12 measured cases on GaN and SiC, ten of this method's conduction edges were within about 0.8 eV, as often high as low. MgO's was about 3 eV too low, and that of an oxide of Al and Ti 1.5 eV too high. So a change in the barrier for electrons between insulators was no better than predicting none.", "caveats": ["By our own rule, a cell is partly crystallised if its cations' strongest Bragg peak is over half a perfect crystal's. Glassy ones have 0.15 to 0.4 of it, and some lie between.", "The hybrid's gaps of these glasses can miss those of real films by about 2 eV either way. Silica's is 9.9 eV against a measured 8.9 (Afanas'ev and Stesmans, 2000), and MgO's barriers on GaN are 2.3 eV for holes and 0.1 for electrons, against a measured 1.2 and 2.8 (Supardan and colleagues, 2019)."], "against_photoemission": "This very pair wasn't compared. In the check's Ga₂O₃ on GaN, the insulator's conduction edge over the channel's valence edge is 0.38 eV below one group's measured value, and the barrier for holes is within 0.1 eV of one group's measured value. This design may miss by another amount.", "percent_of_stacks_with_a_gap": 100.0, "channel_gap_ev": 3.154, "values": {"electron_barrier_ev": 0.558, "hole_barrier_ev": 1.16, "insulator_gap_ev": 4.872, "density_g_cm3": 5.548, "optical_permittivity": 3.504}, "standard_errors_of_sampling": {"electron_barrier_ev": 0.09, "hole_barrier_ev": 0.091, "insulator_gap_ev": 0.115, "density_g_cm3": 0.058, "optical_permittivity": 0.046}, "partly_crystallised_but_counted_with_the_rest": {"stacks": "0 of 10", "cells_of_the_glass": "0 of 6"}, "definitions": "The barrier for holes is the channel's valence edge less the insulator's, and that for electrons is the insulator's conduction edge less the channel's. By our own rule, the glass's valence edge passes over one filled level for every 20 anions, which in oxides usually puts it 0.2 to 0.7 eV under the highest, and with nitrogen can put it further. Its conduction edge passes over up to as many empty levels that are spread over fewer than ten atoms.", "run_times": ["r²SCAN and HSE06 on the channel's crystal in our DFT code (4 atoms): 11 s on 16 vCPUs (Intel Xeon).", "melt, quench and vibrations of the glass with PET-MAD, 6 runs (120 atoms): 2,593 to 2,874 s each on 4 vCPUs (AMD EPYC).", "r²SCAN relaxation of the glass in our DFT code, 6 runs (120 atoms): 208 to 909 s each on 16 vCPUs (AMD EPYC, Intel Xeon).", "levels of the glass in our DFT code, once with HSE06 and twice with dielectric-dependent PBE0, 6 runs (120 atoms): 415 to 1,217 s each on 16 vCPUs (AMD EPYC, Intel Xeon).", "melt and quench of the insulator on the channel with PET-MAD, 10 runs (302 atoms): 1,265 to 1,930 s each on 16 vCPUs (AMD EPYC).", "r²SCAN relaxation of the stack in our DFT code, 10 runs (392 atoms): 365 to 1,472 s each on 16 vCPUs (AMD EPYC, Intel Xeon)."]}